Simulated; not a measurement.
{"formula": "YMoN3", "space_group": "P2_1/m", "property": "elastic stiffness", "method": {"name": "r²SCAN, from the stresses under small strains with the atoms relaxed, at 0 K", "program": "dft", "known_error": "In our tests of r²SCAN on semiconductors and insulators without moments, the bulk modulus was typically 6% from the measured one (167 crystals), and the shear modulus 4%, mostly too high (57)."}, "notes": ["The remaining notes are on the crystal's structure and ground state.", "The gap in r²SCAN is typically 20 to 30% too narrow, by our tests."], "caution": "Some of these results are doubtful; see the notes after them.", "values": {"bulk_modulus_GPa": null, "shear_modulus_GPa": null, "young_modulus_GPa": null, "poisson_ratio": null, "elastically_stable": null, "elastic_constants_GPa": null, "density_g_per_cm3": 4.85}, "structure": {"cell": {"a": 5.703, "b": 3.632, "c": 7.932, "beta": 109.13}, "sites": [["Y", "2e", 0.1997, 0.25, 0.3981], ["Mo", "2e", 0.3888, 0.25, 0.8177], ["N", "2e", 0.0751, 0.25, 0.652], ["N", "2e", 0.5641, 0.25, 0.6635], ["N", "2e", 0.6295, 0.25, 0.0923]], "relaxed_in": "r²SCAN", "starting_structure": "a calculated one from the Alexandria database"}, "ground_state": {"method": "r²SCAN", "program": "dft", "energy_above_hull_meV_per_atom": 51, "magnetic_order": "none"}, "notes_on_the_results": {"notes": ["The different strains' stresses disagree too much to give reliable elastic constants.", "A linear fit to the stresses all the same gives, in GPa, C₁₁ = 212, C₁₂ = 68.2, C₁₃ = 18.9, C₂₂ = 189, C₂₃ = 82.5, C₃₃ = 177, C₄₄ = 65.6, C₅₅ = 16.9, C₆₆ = −55.4, C₁₅ = −4.7, C₂₅ = 23.7, C₃₅ = 4.8, C₄₆ = 74.0 (atoms relaxed under strains of about 1%, x along a and y in the plane of a and b). By those the crystal would be mechanically unstable, but such a fit can't show that it is. These numbers may be far off, and don't count as results.", "The remaining notes are on the crystal's structure and ground state.", "The crystal lies 51 meV per atom above another structure of this formula, one from the Materials Project in space group C2/c."]}, "run_times": {"this_property": ["r²SCAN relaxation in a fixed cell for the elastic constants, 8 runs (10 atoms, 120 k-points): from 10 s (5 steps) to 30 s (8 steps) on 16 vCPUs, summing to 2.2 min."]}}